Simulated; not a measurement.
{"formula": "Ca2CuO2I2", "space_group": "I4/mmm", "property": "magnetic ground state among collinear orders", "method": {"name": "r²SCAN+rVV10", "program": "dft", "known_error": "On insulators without a U in our tests, it told rightly whether a magnet has a net moment or is an antiferromagnet in 124 of 135, missed measured ordered moments by 0.4 μB on average, and gave an order to 9 of 22 that really have none. Its competing phases and elements may have used any of our builds. Put on one zero, their energies agreed within 0.13 meV per atom in nine of ten, but about one magnetic run in fifty ended in another state."}, "notes": ["The moments are spins alone, and a site's is that within a sphere whose radius is about 0.4 of its atom's shortest bond.", "The values with spin–orbit coupling rest on a further run, with no atom moved and the spins started along c. All the others leave it out.", "Without a U, the gap in r²SCAN+rVV10 of a compound with moments on an open d shell can be several times too narrow."], "caution": "Some of these results are doubtful; see the notes after them.", "structure": {"cell": {"a": 3.909, "c": 19.309}, "sites": [["Ca", "4e", 0, 0, 0.4212], ["Cu", "2a", 0, 0, 0], ["O", "4c", 0, 0.5, 0], ["I", "4e", 0, 0, 0.1662]], "relaxed_in": "r²SCAN+rVV10", "starting_structure": "a calculated one from the Alexandria database"}, "values": {"magnetic_order": "antiferromagnetic", "kind_of_order_is_decided_in_this_method": true, "net_moment_μB_per_formula_unit": 0.0, "site_moments_μB": {"Cu": [0.51, -0.51]}, "with_spin_orbit": {"sizes_of_spin_moments_μB": {"Cu": 0.5}}, "without_it_on_the_same_k_points": {"sizes_of_spin_moments_μB": {"Cu": 0.51}}, "list_of_orders": [{"order": "the ground state's order (spins opposed in all of the Cu–Cu pairs at 3.90 Å)", "energy_meV_per_magnetic_atom": -93}, {"order": "no moments", "energy_meV_per_magnetic_atom": 0}]}, "ground_state": {"method": "r²SCAN+rVV10", "program": "dft", "energy_above_hull_meV_per_atom": 0}, "notes_on_the_results": {"notes": ["By their coarse meshes of k-points, the list's energies can be several meV off.", "Spins are opposed in all of the Cu–Cu pairs at 3.91 Å and in none at 5.53 Å. The spins form alternating (110) layers, 2.8 Å apart. The pairs that O bridges at over 140° are Cu–O–Cu at 3.91 Å (180°), all opposed.", "This is the lowest state found from seven collinear starts. The list's distances and energies, per Cu, are from rougher runs with fewer k-points, on the structure relaxed from parallel spins. With the two compared states relaxed and with the full k-points, this state lies 85 meV per Cu below the state without moments. In the list, the state at 0 is a metal."]}}